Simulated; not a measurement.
{"series": "A free film of a compound in the phase polar orthorhombic (Pca2₁) with (110) faces, 8 layers of cations thick, at its crystal's own lattice, with 3 × (O added as a peroxide) on each face of the cell", "what_changes": "the compound", "about": "These values are gathered from the members' own records, and the series may have further members that aren't given here. A pair of members is compared in the methods that have both. The methods disagree on it if two put it in opposite orders, each by more than any stated margin, and it's otherwise too close to tell if one is within that margin. Signs are counted likewise. A percentage is null where the mean size is within the margin. Agreement between methods doesn't show that they're right.", "quantities": [{"quantity": "the mean surface energy of its two faces, against free O2 at 0 K, in J/m²", "methods_and_checks": ["Single points, in VASP unless another code is named, on r²SCAN+rVV10 structures that the learned potential PET-MAD searched, at 0 K with static nuclei. One-shot HSE06 is HSE06's energy and levels on r²SCAN+rVV10's orbitals, without self-consistency. It hasn't been checked against measurements. A search with twice the effort, from another seed, found a lower form, by over 0.02 J/m², in 3 of 34 films with an ending or moved ions that keep their phase. The largest gain was 0.09 J/m², or 8% of their mean surface energy. The records give the forms so found, but a film with no such start may have missed as much."], "members": [{"member": "HfO2", "r²SCAN+rVV10": 2.548, "r²SCAN": 2.431, "PBEsol": 2.11, "LDA": 1.906, "one-shot HSE06": 2.455}, {"member": "ZrO2", "r²SCAN+rVV10": 2.334, "r²SCAN": 2.233, "PBEsol": 1.903, "LDA": 1.715, "one-shot HSE06": 2.262}, {"member": "Hf0.5Zr0.5O2", "r²SCAN+rVV10": 2.497, "r²SCAN": 2.379, "PBEsol": 2.061, "LDA": 1.9, "one-shot HSE06": 2.405}], "agreement": {"margin": 0.02, "all methods": {"on_each_member's_sign": {"agree": 3, "disagree": 0}, "on_each_pair's_order": {"agree": 2, "disagree": 0, "too_close_to_tell": 1}}, "r²SCAN against r²SCAN+rVV10": {"on_each_member's_sign": {"agree": 3, "disagree": 0}, "on_each_pair's_order": {"agree": 3, "disagree": 0}, "mean_difference": -0.112, "mean_absolute_difference_as_percent_of_the_mean_size": 4.6, "mean_absolute_difference_in_changes_between_members_as_percent_of_their_mean_size": 7.9}, "PBEsol against r²SCAN+rVV10": {"on_each_member's_sign": {"agree": 3, "disagree": 0}, "on_each_pair's_order": {"agree": 3, "disagree": 0}, "mean_difference": -0.435, "mean_absolute_difference_as_percent_of_the_mean_size": 17.7, "mean_absolute_difference_in_changes_between_members_as_percent_of_their_mean_size": 3.3}, "LDA against r²SCAN+rVV10": {"on_each_member's_sign": {"agree": 3, "disagree": 0}, "on_each_pair's_order": {"agree": 2, "disagree": 0, "too_close_to_tell": 1}, "mean_difference": -0.619, "mean_absolute_difference_as_percent_of_the_mean_size": 25.2, "mean_absolute_difference_in_changes_between_members_as_percent_of_their_mean_size": 21.0}, "one-shot HSE06 against r²SCAN+rVV10": {"on_each_member's_sign": {"agree": 3, "disagree": 0}, "on_each_pair's_order": {"agree": 3, "disagree": 0}, "mean_difference": -0.0857, "mean_absolute_difference_as_percent_of_the_mean_size": 3.5, "mean_absolute_difference_in_changes_between_members_as_percent_of_their_mean_size": 9.8}}}, {"quantity": "the film's energy over the compound's usual crystal, against free O2 at 0 K, in meV per cation", "methods_and_checks": ["Single points, in VASP unless another code is named, on r²SCAN+rVV10 structures that the learned potential PET-MAD searched, at 0 K with static nuclei. One-shot HSE06 is HSE06's energy and levels on r²SCAN+rVV10's orbitals, without self-consistency. It hasn't been checked against measurements. A search with twice the effort, from another seed, found a lower form, by over 0.02 J/m², in 3 of 34 films with an ending or moved ions that keep their phase. The largest gain was 0.09 J/m², or 8% of their mean surface energy. The records give the forms so found, but a film with no such start may have missed as much."], "members": [{"member": "HfO2", "r²SCAN+rVV10": 770.1, "r²SCAN": 753.6, "PBEsol": 660.5, "LDA": 591.2, "one-shot HSE06": 770.7}, {"member": "ZrO2", "r²SCAN+rVV10": 711.7, "r²SCAN": 697.6, "PBEsol": 604.0, "LDA": 537.4, "one-shot HSE06": 718.3}, {"member": "Hf0.5Zr0.5O2", "r²SCAN+rVV10": 756.5, "r²SCAN": 738.6, "PBEsol": 647.7, "LDA": 589.7, "one-shot HSE06": 757.3}], "agreement": {"margin": 3.0, "all methods": {"on_each_member's_sign": {"agree": 3, "disagree": 0}, "on_each_pair's_order": {"agree": 2, "disagree": 0, "too_close_to_tell": 1}}, "r²SCAN against r²SCAN+rVV10": {"on_each_member's_sign": {"agree": 3, "disagree": 0}, "on_each_pair's_order": {"agree": 3, "disagree": 0}, "mean_difference": -16.2, "mean_absolute_difference_as_percent_of_the_mean_size": 2.2, "mean_absolute_difference_in_changes_between_members_as_percent_of_their_mean_size": 6.5}, "PBEsol against r²SCAN+rVV10": {"on_each_member's_sign": {"agree": 3, "disagree": 0}, "on_each_pair's_order": {"agree": 3, "disagree": 0}, "mean_difference": -109.0, "mean_absolute_difference_as_percent_of_the_mean_size": 14.6, "mean_absolute_difference_in_changes_between_members_as_percent_of_their_mean_size": 3.3}, "LDA against r²SCAN+rVV10": {"on_each_member's_sign": {"agree": 3, "disagree": 0}, "on_each_pair's_order": {"agree": 2, "disagree": 0, "too_close_to_tell": 1}, "mean_difference": -173.0, "mean_absolute_difference_as_percent_of_the_mean_size": 23.2, "mean_absolute_difference_in_changes_between_members_as_percent_of_their_mean_size": 20.7}, "one-shot HSE06 against r²SCAN+rVV10": {"on_each_member's_sign": {"agree": 3, "disagree": 0}, "on_each_pair's_order": {"agree": 3, "disagree": 0}, "mean_difference": 2.67, "mean_absolute_difference_as_percent_of_the_mean_size": 0.4, "mean_absolute_difference_in_changes_between_members_as_percent_of_their_mean_size": 10.3}}}, {"quantity": "the film's gap, in eV", "methods_and_checks": ["Single points, in VASP unless another code is named, on r²SCAN+rVV10 structures that the learned potential PET-MAD searched, at 0 K with static nuclei. One-shot HSE06 is HSE06's energy and levels on r²SCAN+rVV10's orbitals, without self-consistency. The crystals' ionisation energies in HSE06, one-shot or self-consistent, against 9 from photoemission on oxides and GaN: 7% off on average (our mark is 10%), and 3 are too large in size; the changes between them are 71% off (mark 50%), and 24 of 27 go the right way. This missed our marks. A search with twice the effort, from another seed, found a lower form, by over 0.02 J/m², in 3 of 34 films with an ending or moved ions that keep their phase. The largest gain was 0.09 J/m², or 8% of their mean surface energy. The records give the forms so found, but a film with no such start may have missed as much. One-shot gaps are wider than self-consistent ones by 10% in TiO2, 32% in CeO2, and within 5% of them in our other compounds that had both."], "members": [{"member": "HfO2", "r²SCAN+rVV10": 2.92, "one-shot HSE06": 4.5}, {"member": "ZrO2", "r²SCAN+rVV10": 3.37, "one-shot HSE06": 4.78}, {"member": "Hf0.5Zr0.5O2", "r²SCAN+rVV10": 2.74, "one-shot HSE06": 4.06}], "agreement": {"margin": 0.05, "one-shot HSE06 against r²SCAN+rVV10": {"on_each_member's_sign": {"agree": 3, "disagree": 0}, "on_each_pair's_order": {"agree": 3, "disagree": 0}, "mean_difference": 1.44, "mean_absolute_difference_as_percent_of_the_mean_size": 47.7, "mean_absolute_difference_in_changes_between_members_as_percent_of_their_mean_size": 41.3}}}, {"quantity": "the crystal's ionisation energy through the film's faces, as their mean, in eV", "methods_and_checks": ["Single points, in VASP unless another code is named, on r²SCAN+rVV10 structures that the learned potential PET-MAD searched, at 0 K with static nuclei. One-shot HSE06 is HSE06's energy and levels on r²SCAN+rVV10's orbitals, without self-consistency. The crystals' ionisation energies in HSE06, one-shot or self-consistent, against 9 from photoemission on oxides and GaN: 7% off on average (our mark is 10%), and 3 are too large in size; the changes between them are 71% off (mark 50%), and 24 of 27 go the right way. This missed our marks. A search with twice the effort, from another seed, found a lower form, by over 0.02 J/m², in 3 of 34 films with an ending or moved ions that keep their phase. The largest gain was 0.09 J/m², or 8% of their mean surface energy. The records give the forms so found, but a film with no such start may have missed as much. One-shot gaps are wider than self-consistent ones by 10% in TiO2, 32% in CeO2, and within 5% of them in our other compounds that had both."], "members": [{"member": "HfO2", "r²SCAN+rVV10": 8.71, "one-shot HSE06": 9.46}, {"member": "ZrO2", "r²SCAN+rVV10": 8.09, "one-shot HSE06": 8.83}, {"member": "Hf0.5Zr0.5O2", "r²SCAN+rVV10": 8.95, "one-shot HSE06": 9.7}], "agreement": {"margin": 0.05, "one-shot HSE06 against r²SCAN+rVV10": {"on_each_member's_sign": {"agree": 3, "disagree": 0}, "on_each_pair's_order": {"agree": 3, "disagree": 0}, "mean_difference": 0.747, "mean_absolute_difference_as_percent_of_the_mean_size": 8.7, "mean_absolute_difference_in_changes_between_members_as_percent_of_their_mean_size": 1.2}}}, {"quantity": "the energy of the change from the bare film, against free O2 at 0 K, in eV for each (O added as a peroxide)", "methods_and_checks": ["Single points, in VASP unless another code is named, on r²SCAN+rVV10 structures that the learned potential PET-MAD searched, at 0 K with static nuclei. One-shot HSE06 is HSE06's energy and levels on r²SCAN+rVV10's orbitals, without self-consistency. It hasn't been checked against measurements. A search with twice the effort, from another seed, found a lower form, by over 0.02 J/m², in 3 of 34 films with an ending or moved ions that keep their phase. The largest gain was 0.09 J/m², or 8% of their mean surface energy. The records give the forms so found, but a film with no such start may have missed as much."], "members": [{"member": "HfO2", "r²SCAN+rVV10": 0.36, "r²SCAN": 0.462, "PBEsol": 0.325, "LDA": 0.025, "one-shot HSE06": 0.594}, {"member": "ZrO2", "r²SCAN+rVV10": 0.347, "r²SCAN": 0.448, "PBEsol": 0.291, "LDA": -0.006, "one-shot HSE06": 0.565}, {"member": "Hf0.5Zr0.5O2", "r²SCAN+rVV10": 0.409, "r²SCAN": 0.503, "PBEsol": 0.36, "LDA": 0.089, "one-shot HSE06": 0.622}], "agreement": {"margin": 0.03, "all methods": {"on_each_member's_sign": {"agree": 1, "disagree": 0, "too_close_to_tell": 2}, "on_each_pair's_order": {"agree": 1, "disagree": 0, "too_close_to_tell": 2}}, "r²SCAN against r²SCAN+rVV10": {"on_each_member's_sign": {"agree": 3, "disagree": 0}, "on_each_pair's_order": {"agree": 2, "disagree": 0, "too_close_to_tell": 1}, "mean_difference": 0.099, "mean_absolute_difference_as_percent_of_the_mean_size": 26.6, "mean_absolute_difference_in_changes_between_members_as_percent_of_their_mean_size": 12.9}, "PBEsol against r²SCAN+rVV10": {"on_each_member's_sign": {"agree": 3, "disagree": 0}, "on_each_pair's_order": {"agree": 2, "disagree": 0, "too_close_to_tell": 1}, "mean_difference": -0.0467, "mean_absolute_difference_as_percent_of_the_mean_size": 12.5, "mean_absolute_difference_in_changes_between_members_as_percent_of_their_mean_size": 33.9}, "LDA against r²SCAN+rVV10": {"on_each_member's_sign": {"agree": 1, "disagree": 0, "too_close_to_tell": 2}, "on_each_pair's_order": {"agree": 2, "disagree": 0, "too_close_to_tell": 1}, "mean_difference": -0.336, "mean_absolute_difference_as_percent_of_the_mean_size": 90.3, "mean_absolute_difference_in_changes_between_members_as_percent_of_their_mean_size": 53.2}, "one-shot HSE06 against r²SCAN+rVV10": {"on_each_member's_sign": {"agree": 3, "disagree": 0}, "on_each_pair's_order": {"agree": 1, "disagree": 0, "too_close_to_tell": 2}, "mean_difference": 0.222, "mean_absolute_difference_as_percent_of_the_mean_size": 59.6, "mean_absolute_difference_in_changes_between_members_as_percent_of_their_mean_size": 33.9}}}, {"quantity": "the mean surface stress, in N/m", "methods_and_checks": ["Single points, in VASP unless another code is named, on r²SCAN+rVV10 structures that the learned potential PET-MAD searched, at 0 K with static nuclei. One-shot HSE06 is HSE06's energy and levels on r²SCAN+rVV10's orbitals, without self-consistency. It hasn't been checked against measurements. A search with twice the effort, from another seed, found a lower form, by over 0.02 J/m², in 3 of 34 films with an ending or moved ions that keep their phase. The largest gain was 0.09 J/m², or 8% of their mean surface energy. The records give the forms so found, but a film with no such start may have missed as much."], "members": [{"member": "HfO2", "r²SCAN+rVV10": -3.75}, {"member": "ZrO2", "r²SCAN+rVV10": -2.35}, {"member": "Hf0.5Zr0.5O2", "r²SCAN+rVV10": -1.55}]}, {"quantity": "the polar shift in the film's middle, as a percentage of the crystal's", "methods_and_checks": ["Single points, in VASP unless another code is named, on r²SCAN+rVV10 structures that the learned potential PET-MAD searched, at 0 K with static nuclei. One-shot HSE06 is HSE06's energy and levels on r²SCAN+rVV10's orbitals, without self-consistency. It hasn't been checked against measurements. A search with twice the effort, from another seed, found a lower form, by over 0.02 J/m², in 3 of 34 films with an ending or moved ions that keep their phase. The largest gain was 0.09 J/m², or 8% of their mean surface energy. The records give the forms so found, but a film with no such start may have missed as much."], "members": [{"member": "HfO2", "r²SCAN+rVV10": 94.0}, {"member": "ZrO2", "r²SCAN+rVV10": 97.0}, {"member": "Hf0.5Zr0.5O2", "r²SCAN+rVV10": 98.0}]}]}